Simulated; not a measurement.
{"series": "Guests as interstitials at the coincidence interface of RuAl(110) with Ti(0001)", "what_changes": "the guest", "about": "These values are gathered from the members' own records, and the series may have further members that aren't given here. A pair of members is compared in the methods that have both. The methods disagree on it if two put it in opposite orders, each by more than any stated margin, and it's otherwise too close to tell if one is within that margin. Signs are counted likewise. A percentage is null where the mean size is within the margin. Agreement between methods doesn't show that they're right.", "quantities": [{"quantity": "segregation energy, in eV: the guest's lowest form at the interface less its lowest in the bulk, so negative where it's bound", "methods_and_checks": ["r²SCAN relaxations, from a learned potential's search, with the other methods as single points on those structures, scaled to their own lattices. They're at 0 K, with one guest in a small periodic cell. A guest is kept to its named sort of site, in the bulk too, though it may prefer another. In our tests on 6 cases at interfaces, twice the area moved the lowest segregation energy by 0.04 eV on average (8% of the mean size, and at most 0.11 eV), and the change in the work of separation by 0.07 eV on average (8% of the mean size, and at most 0.18 eV). Harder searches on other potentials found a form over 0.05 eV lower, in the bulk or at the interface, in none of 20 random cases, and on the faces in 4 of 20. None of those tests had a compound wire or SiO2. An added guest in a conducting compound has many forms. Too few measurements could be compared to pass or fail our segregation energies at interfaces. Against the only one, a loosely measured enthalpy at Al's interface with Al₂O₃, r²SCAN bound the guest too weakly, by 57% of the measured size."], "members": [{"member": "H as an interstitial", "note": "In its lowest form at the interface the guest has slipped into or just under the first layer of the Ti, and deeper places there may be lower still.", "r²SCAN": -0.84, "PBEsol": -0.79, "RPBE": -0.77}, {"member": "C as an interstitial", "r²SCAN": -1.59, "PBEsol": -1.64, "RPBE": -1.51}, {"member": "N as an interstitial", "r²SCAN": -2.44, "PBEsol": -2.47, "RPBE": -2.32}, {"member": "O as an interstitial", "note": "A form at the interface that relaxed about 1.5 eV lower isn't counted, since in it the guest had moved into a grain. In its lowest form at the interface the guest has slipped into or just under the first layer of the Ti, and deeper places there may be lower still.", "r²SCAN": -3.6, "PBEsol": -3.77, "RPBE": -3.5}, {"member": "F as an interstitial", "note": "A form at the interface that relaxed about 0.6 eV lower isn't counted, since in it the guest had moved into a grain. In its lowest form at the interface the guest has slipped into or just under the first layer of the Ti, and deeper places there may be lower still.", "r²SCAN": -4.07, "PBEsol": -4.19, "RPBE": -3.77}], "agreement": {"margin": 0.05, "all methods": {"on_each_member's_sign": {"agree": 5, "disagree": 0}, "on_each_pair's_order": {"agree": 10, "disagree": 0}}, "PBEsol against r²SCAN": {"on_each_member's_sign": {"agree": 5, "disagree": 0}, "on_each_pair's_order": {"agree": 10, "disagree": 0}, "mean_difference": -0.064, "mean_absolute_difference_as_percent_of_the_mean_size": 3.3, "mean_absolute_difference_in_changes_between_members_as_percent_of_their_mean_size": 6.3}, "RPBE against r²SCAN": {"on_each_member's_sign": {"agree": 5, "disagree": 0}, "on_each_pair's_order": {"agree": 10, "disagree": 0}, "mean_difference": 0.134, "mean_absolute_difference_as_percent_of_the_mean_size": 5.3, "mean_absolute_difference_in_changes_between_members_as_percent_of_their_mean_size": 5.9}}}, {"quantity": "change in the ideal work of separation, in eV for each guest, when the interface is parted into two free faces, with the guest on the face of the wire", "methods_and_checks": ["r²SCAN relaxations, from a learned potential's search, with the other methods as single points on those structures, scaled to their own lattices. They're at 0 K, with one guest in a small periodic cell. A guest is kept to its named sort of site, in the bulk too, though it may prefer another. In our tests on 6 cases at interfaces, twice the area moved the lowest segregation energy by 0.04 eV on average (8% of the mean size, and at most 0.11 eV), and the change in the work of separation by 0.07 eV on average (8% of the mean size, and at most 0.18 eV). Harder searches on other potentials found a form over 0.05 eV lower, in the bulk or at the interface, in none of 20 random cases, and on the faces in 4 of 20. None of those tests had a compound wire or SiO2. An added guest in a conducting compound has many forms. This sort missed its lab check, of the sign of a guest's effect on adhesion. With the guest in the lowest form that counted on either face, r²SCAN (in some cases r²SCAN+rVV10) had the right sign in 12 of 13 cases where it lowers a measured adhesion, and in 6 of 11 where it raises one (3 of 11 before we found values on oxides' faces unsound, and stopped counting them). With the guest kept on the wire's face those were 9 of 13 and 9 of 11. Most of the measurements are loose, and a bare face can be far more reactive than a real one."], "members": [{"member": "H as an interstitial", "note": "In its lowest form at the interface the guest has slipped into or just under the first layer of the Ti, and deeper places there may be lower still. In r²SCAN, PBEsol and RPBE, on the faces, the cell without the guest is magnetic, and the guest can change its moments. The clean RuAl parts more easily within itself, so this isn't where the joint would break, and its own atoms may also gain by staying on the other face.", "r²SCAN": -0.27, "PBEsol": -0.3, "RPBE": -0.28}, {"member": "C as an interstitial", "note": "A form on the faces that relaxed about 1.1 eV lower isn't counted, since in it the guest has sunk into the other material, or displaced one of its atoms. In r²SCAN, PBEsol and RPBE, on the faces, the cell without the guest is magnetic, and the guest can change its moments. The clean RuAl parts more easily within itself, so this isn't where the joint would break, and its own atoms may also gain by staying on the other face.", "r²SCAN": 0.54, "PBEsol": 0.64, "RPBE": 0.45}, {"member": "N as an interstitial", "note": "In r²SCAN, PBEsol and RPBE, on the faces, the cell without the guest is magnetic, and the guest can change its moments. The clean RuAl parts more easily within itself, so this isn't where the joint would break, and its own atoms may also gain by staying on the other face.", "r²SCAN": 1.05, "PBEsol": 0.99, "RPBE": 0.73}, {"member": "O as an interstitial", "note": "A form at the interface that relaxed about 1.5 eV lower isn't counted, since in it the guest had moved into a grain. In its lowest form at the interface the guest has slipped into or just under the first layer of the Ti, and deeper places there may be lower still. In r²SCAN, PBEsol and RPBE, on the faces, the cell without the guest is magnetic, and the guest can change its moments. The clean RuAl parts more easily within itself, so this isn't where the joint would break, and its own atoms may also gain by staying on the other face.", "r²SCAN": 1.31, "PBEsol": 1.33, "RPBE": 1.0}, {"member": "F as an interstitial", "note": "A form at the interface that relaxed about 0.6 eV lower isn't counted, since in it the guest had moved into a grain. In its lowest form at the interface the guest has slipped into or just under the first layer of the Ti, and deeper places there may be lower still. In r²SCAN, PBEsol and RPBE, on the faces, the cell without the guest is magnetic, and the guest can change its moments. The clean RuAl parts more easily within itself, so this isn't where the joint would break, and its own atoms may also gain by staying on the other face.", "r²SCAN": -0.43, "PBEsol": -0.3, "RPBE": -0.67}], "agreement": {"margin": 0.05, "all methods": {"on_each_member's_sign": {"agree": 5, "disagree": 0}, "on_each_pair's_order": {"agree": 9, "disagree": 0, "too_close_to_tell": 1}}, "PBEsol against r²SCAN": {"on_each_member's_sign": {"agree": 5, "disagree": 0}, "on_each_pair's_order": {"agree": 9, "disagree": 0, "too_close_to_tell": 1}, "mean_difference": 0.032, "mean_absolute_difference_as_percent_of_the_mean_size": 9.4, "mean_absolute_difference_in_changes_between_members_as_percent_of_their_mean_size": 10.6}, "RPBE against r²SCAN": {"on_each_member's_sign": {"agree": 5, "disagree": 0}, "on_each_pair's_order": {"agree": 10, "disagree": 0}, "mean_difference": -0.194, "mean_absolute_difference_as_percent_of_the_mean_size": 26.9, "mean_absolute_difference_in_changes_between_members_as_percent_of_their_mean_size": 17.5}}}, {"quantity": "change in the ideal work of separation, in eV for each guest, when the interface is parted into two free faces, with the guest on the face of the other material", "methods_and_checks": ["r²SCAN relaxations, from a learned potential's search, with the other methods as single points on those structures, scaled to their own lattices. They're at 0 K, with one guest in a small periodic cell. A guest is kept to its named sort of site, in the bulk too, though it may prefer another. In our tests on 6 cases at interfaces, twice the area moved the lowest segregation energy by 0.04 eV on average (8% of the mean size, and at most 0.11 eV), and the change in the work of separation by 0.07 eV on average (8% of the mean size, and at most 0.18 eV). Harder searches on other potentials found a form over 0.05 eV lower, in the bulk or at the interface, in none of 20 random cases, and on the faces in 4 of 20. None of those tests had a compound wire or SiO2. An added guest in a conducting compound has many forms. This sort missed its lab check, of the sign of a guest's effect on adhesion. With the guest in the lowest form that counted on either face, r²SCAN (in some cases r²SCAN+rVV10) had the right sign in 12 of 13 cases where it lowers a measured adhesion, and in 6 of 11 where it raises one (3 of 11 before we found values on oxides' faces unsound, and stopped counting them). With the guest kept on the wire's face those were 9 of 13 and 9 of 11. Most of the measurements are loose, and a bare face can be far more reactive than a real one."], "members": [{"member": "H as an interstitial", "note": "In its lowest form at the interface the guest has slipped into or just under the first layer of the Ti, and deeper places there may be lower still. In r²SCAN, PBEsol and RPBE, on the faces, the cell without the guest is magnetic, and the guest can change its moments. The clean RuAl parts more easily within itself, so this isn't where the joint would break, and its own atoms may also gain by staying on the other face.", "r²SCAN": -0.71, "PBEsol": -0.63, "RPBE": -0.71}, {"member": "C as an interstitial", "note": "A form on the faces that relaxed about 1.1 eV lower isn't counted, since in it the guest has sunk into the other material, or displaced one of its atoms. In r²SCAN, PBEsol and RPBE, on the faces, the cell without the guest is magnetic, and the guest can change its moments. The clean RuAl parts more easily within itself, so this isn't where the joint would break, and its own atoms may also gain by staying on the other face.", "r²SCAN": 0.09, "PBEsol": 0.02, "RPBE": 0.02}, {"member": "N as an interstitial", "note": "In r²SCAN, PBEsol and RPBE, on the faces, the cell without the guest is magnetic, and the guest can change its moments. The clean RuAl parts more easily within itself, so this isn't where the joint would break, and its own atoms may also gain by staying on the other face.", "r²SCAN": -0.87, "PBEsol": -0.95, "RPBE": -1.19}, {"member": "O as an interstitial", "note": "A form at the interface that relaxed about 1.5 eV lower isn't counted, since in it the guest had moved into a grain. In its lowest form at the interface the guest has slipped into or just under the first layer of the Ti, and deeper places there may be lower still. In r²SCAN, PBEsol and RPBE, on the faces, the cell without the guest is magnetic, and the guest can change its moments. The clean RuAl parts more easily within itself, so this isn't where the joint would break, and its own atoms may also gain by staying on the other face.", "r²SCAN": -1.38, "PBEsol": -1.46, "RPBE": -1.69}, {"member": "F as an interstitial", "note": "A form at the interface that relaxed about 0.6 eV lower isn't counted, since in it the guest had moved into a grain. In its lowest form at the interface the guest has slipped into or just under the first layer of the Ti, and deeper places there may be lower still. In r²SCAN, PBEsol and RPBE, on the faces, the cell without the guest is magnetic, and the guest can change its moments. The clean RuAl parts more easily within itself, so this isn't where the joint would break, and its own atoms may also gain by staying on the other face.", "r²SCAN": -2.37, "PBEsol": -2.37, "RPBE": -2.57}], "agreement": {"margin": 0.05, "all methods": {"on_each_member's_sign": {"agree": 4, "disagree": 0, "too_close_to_tell": 1}, "on_each_pair's_order": {"agree": 10, "disagree": 0}}, "PBEsol against r²SCAN": {"on_each_member's_sign": {"agree": 4, "disagree": 0, "too_close_to_tell": 1}, "on_each_pair's_order": {"agree": 10, "disagree": 0}, "mean_difference": -0.03, "mean_absolute_difference_as_percent_of_the_mean_size": 5.7, "mean_absolute_difference_in_changes_between_members_as_percent_of_their_mean_size": 7.2}, "RPBE against r²SCAN": {"on_each_member's_sign": {"agree": 4, "disagree": 0, "too_close_to_tell": 1}, "on_each_pair's_order": {"agree": 10, "disagree": 0}, "mean_difference": -0.18, "mean_absolute_difference_as_percent_of_the_mean_size": 16.6, "mean_absolute_difference_in_changes_between_members_as_percent_of_their_mean_size": 15.7}}}]}